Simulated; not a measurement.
{"property": "capture of carriers at a defect's level", "host": "α-quartz SiO₂", "formula": "SiO2", "space_group": "P3_221", "defect": "C on a site of O next to Hf on a site of Si", "symbol": "C_O–Hf_Si", "level": "(+3/+2)", "method": "Every value is calculated by DFT, and not measured, in our plane-wave PAW DFT code. Each is under its method's name: the screened hybrid HSE06; DD-r²SCAN, which is r²SCAN with a share of 1/ε∞ = 0.417 of unscreened exact exchange; the middle-range hybrid HISS; or plain r²SCAN, whose gap is too narrow. The cell has 144 sites, on r²SCAN's lattice, with one mean-value k-point and smooth cutoffs centred on 510 eV (HSE06 and HISS) and 540 eV (DD-r²SCAN and r²SCAN). Each charge's start came from a search of many sites, shapes and spins in r²SCAN and HSE06, on an earlier build. HSE06 relaxed those starts. To find two states that a downhill path joins, one charge's structure is then given the other charge and relaxed. Each method relaxed both states at those spins, and followed each along the line through the minima, with closed shells kept unpolarised. Lower electronic states were searched for at both minima's structures, and not at the other points. The points take a looser SCF tolerance than the default, which moved a test's energy by under 0.2 meV. Where the carrier leaves its orbital on the defect, the difference of the two curves is extended as a straight line. Levels have Kumagai and Oba's correction (Phys. Rev. B 89, 195205), and count from that method's own band edges. The ions beyond the cell are added, as a second vibration that a point charge displaces, to the relaxation energies, Huang–Rhys factors, light, barriers and cross-sections. Cross-sections follow Alkauskas, Yan and Van de Walle (Phys. Rev. B 90, 075202), on each method's anharmonic curves. All take HSE06's electron–phonon coupling with the bands within 26 meV of the edge, uncorrected for the cell's charge, and a point charge's Sommerfeld factor at HSE06's harmonic mean mass. That analysis is by our own code. There is no spin–orbit coupling, dispersion term, vibrational entropy or narrowing of the gap by vibrations.", "lab_check": {"result": "This kind missed most of the marks that were set before it was compared with measurements. Only its levels passed. The figures are HSE06's, mostly for Si, Ge and GaN, and no gate oxide or silicon nitride was checked.", "levels": "Passed in HSE06 and DD-r²SCAN, and missed in the other two. 55 of 57 were found, and missed by 0.13 eV on average (10% of the gap), and by up to 0.67. DD-r²SCAN's missed by 0.13, HISS's by 0.18 and r²SCAN's by 0.28. Differences within a host missed by 0.14 eV, which is 90% of their mean size, though those over 0.2 eV had the right sign in 93% of pairs. The only three in oxides (Ga₂O₃ and ZnO) were all about 0.4 eV too shallow (34 to 71% of their depth). HSE06's gaps of GaN and AlN are 8% too narrow, and the other hybrids' 5 to 16% too wide. Oxides' gaps may be further off.", "relaxation_energies": "Missed. 20 were too large by 0.17 eV on average (53% of the measured mean), as an offset and not a factor, and the other hybrids' were larger still. In GaN about 0.07 eV of that comes from how the measured ones are defined. Changes within a host were good to 28%, and those over 0.1 eV had the right sign in 96% of pairs. Ten phonon energies were 37% too low, largely as they leave out the ions beyond the cell.", "light": "Missed. All 16 energies were too low, by 0.45 eV on average (17%; DD-r²SCAN's missed by 12% and HISS's by 11%) and by up to 1.3 in ZnO, though changes over 0.2 eV within a host all had the right sign. Ten widths in GaN were within 11% on average, but their order was unreliable.", "cross_sections": "Missed badly. 30 of 44 got a value. The 16 that release under three times their relaxation energy were off by a median factor of 10, and by up to 10⁵. The other 14 were off by a median factor of about 6,000, and by up to 10¹⁰ or more, nearly all too low, as were all 7 at attractive centres.", "barriers": "Missed. The cross-sections' own had a value for only 11, which missed by 0.02 eV on average, or as much as their size. Of the 16 classical barriers on the curves, 8 were under 0.1 eV, and the rest were 0.12 to 2.3 eV. So a high barrier or a small cross-section here doesn't show that the real capture is slow."}, "known_error": "A random sample, of 69 levels of 25 defects, was repeated in HSE06 in a cell about twice as large, at one k-point. In gaps over 2 eV the levels moved by 0.3% of the gap on average, the relaxation energies by 1.5% of their mean and the barriers by 5% of theirs. In narrower gaps those were 1.3%, 7% and 27%, the last mostly in a few cases. Cross-sections typically moved under twofold, but at worst by over 10⁵ (in Ge). By the later, fuller set of those repeats, about one in nine distances between the minima, and one in seven Huang–Rhys factors, moved by 10% or more. Searching 26 crossings in all coordinates changed their barriers by about 20% of their mean, and lowered 5 by over 0.1 eV. In a small cell, VASP's HSE06 repeated 172 sums of the two relaxation energies to 0.3% of their mean in the wider gaps, and to 0.5% in the narrower. In one more it ended in another electronic state, and was 55% higher. A barrier that rests on an extended curve is rough. Searching 61 defects again, with three times the random moves, found a lower state at 7 of their 183 stable charges (4%).", "definitions": "Q is the mass-weighted distance along the straight line from the higher charge's minimum (x = 0) to the lower's (x = 1). A charge's relaxation energy is its energy at the other's structure above its own minimum. Its phonon energy is from the cell's curvature along Q about that minimum, and its Huang–Rhys factor counts the phonons in its relaxation. A barrier on the curves is the least classical energy at which the two states meet, with the carrier at its band's edge. Tunnelling or a crossing off the line can make a real activation energy far lower, and a repulsive centre's field adds to it. Marcus's is (released − λ)²/4λ, for the mean relaxation energy λ, where the two are within twofold. A capture is inverted if it releases more than the final charge's relaxation energy. Light's energies are vertical ones, between the level and that band's edge. They're given where they lie in the gap and both charges keep the carrier on the defect, and don't show that it glows. A width is at half height, for a Gaussian. It takes one vibration along the line for all those in the cell, and so is narrower than they would give wherever soft and stiff ones both take part. A cross-section is for direct capture by many phonons alone, into one final structure, and is the coefficient over √(3kT/m), with the density-of-states mass. It leaves out capture through excited or hydrogen-like states, other vibrations, Auger capture and light, so a real one can be far larger. The carrier is taken to be in its band, though many oxides trap holes by themselves. A host's atom between the sites, with an empty site beside it, has sometimes just swung aside by about 1 Å, with its bonds whole. A small v is a vacancy.", "notes_with_values_in_HSE06_unless_they_name_another_method": ["Some of these results are doubtful; see the notes after them."], "band_gap_eV": {"HSE06": 7.82, "DD-r²SCAN": 10.58, "HISS": 8.97, "r²SCAN": 6.61}, "level_above_valence_band_eV": {"HSE06": 1.44, "DD-r²SCAN": 3.1, "HISS": 2.07, "r²SCAN": 0.07}, "distance_between_the_minima_u½Å": {"HSE06": 2.75, "DD-r²SCAN": 2.8, "HISS": 2.76, "r²SCAN": 11.68}, "longest_move_of_an_atom_Å": {"HSE06": 0.21, "DD-r²SCAN": 0.22, "HISS": 0.21, "r²SCAN": 0.88}, "part_of_each_relaxation_energy_from_ions_beyond_the_cell_eV": 0.33, "states": [{"charge": 3, "net_spin_μB": 1, "structure_in_HSE06": "One Hf lies between the sites, with 6 O at 1.86 to 2.38 Å and 1 C at 2.40 Å. One C lies 0.96 Å from a 4-fold site of Si, with 2 O at 1.30 to 1.41 Å, 1 Si at 1.98 Å and 1 Hf at 2.40 Å. A 2-fold site of O is empty, 1.79 Å from the Hf and 1.21 Å from the C. Those two atoms are 2.40 Å apart.", "relaxation_is_a_rough_one_from_an_extended_curve_in": "r²SCAN", "relaxation_energy_eV": {"HSE06": 1.43, "DD-r²SCAN": 1.55, "HISS": 1.51, "r²SCAN": 1.5}, "phonon_energy_meV": {"HSE06": 34, "DD-r²SCAN": 35, "HISS": 35, "r²SCAN": 35}, "Huang_Rhys_factor": {"HSE06": 35.0, "DD-r²SCAN": 37.0, "HISS": 36.0, "r²SCAN": 36.0}}, {"charge": 2, "net_spin_μB": 0, "structure_in_HSE06": "One Hf lies between the sites, with 6 O at 1.86 to 2.51 Å and 1 C at 2.19 Å. One C lies 0.95 Å from a 4-fold site of Si, with 2 O at 1.37 to 1.53 Å, 1 Si at 1.89 Å and 1 Hf at 2.19 Å. A 2-fold site of O is empty, 1.77 Å from the Hf and 1.01 Å from the C. Those two atoms are 2.19 Å apart.", "relaxation_energy_eV": {"HSE06": 1.38, "DD-r²SCAN": 1.47, "HISS": 1.45, "r²SCAN": 1.92}, "phonon_energy_meV": {"HSE06": 35, "DD-r²SCAN": 36, "HISS": 36, "r²SCAN": 18}, "Huang_Rhys_factor": {"HSE06": 33.0, "DD-r²SCAN": 34.0, "HISS": 34.0, "r²SCAN": 93.0}}], "electron_capture": {"reaction": "C_O–Hf_Si(+3) + e⁻ → C_O–Hf_Si(+2)", "centre": "attractive", "energy_released_eV": {"HSE06": 6.38, "DD-r²SCAN": 7.48, "HISS": 6.91, "r²SCAN": 6.54}, "barrier_on_the_curves_eV": {"HSE06": "over 2.5", "DD-r²SCAN": "over 2.5", "HISS": "over 2.5", "r²SCAN": "over 2.5"}, "Marcus's_barrier_eV": {"HSE06": "over 2.5", "DD-r²SCAN": "over 2.5", "HISS": "over 2.5", "r²SCAN": "over 2.5"}, "emitted_light_eV": {"HSE06": 5.0, "DD-r²SCAN": 6.01, "HISS": 5.45, "r²SCAN": 4.62}, "its_width_at_0_K_eV": {"HSE06": 0.64, "DD-r²SCAN": 0.65, "HISS": 0.65, "r²SCAN": 0.51}, "absorbed_light_that_frees_the_carrier_eV": {"HSE06": 7.81, "DD-r²SCAN": 9.03, "HISS": 8.42}, "doubts_on_the_cross_section": "In HSE06 the capture releases over three times its relaxation energy, where one vibration gives far too little, and other routes usually take over. An attractive centre often captures much faster through its hydrogen-like states.", "direct_multiphonon_cross_section_at_300_K_cm²": {"HSE06": "under 1e-24", "DD-r²SCAN": "under 1e-24", "HISS": "under 1e-24"}, "in_HSE06": {"coupling_eV_per_u½Å": 0.029, "coupling_taken_at": "C_O–Hf_Si(+2)", "Sommerfeld_factor_at_300_K": 76.0}}, "hole_capture": {"reaction": "C_O–Hf_Si(+2) + h⁺ → C_O–Hf_Si(+3)", "centre": "repulsive", "energy_released_eV": {"HSE06": 1.44, "DD-r²SCAN": 3.1, "HISS": 2.07, "r²SCAN": 0.07}, "barrier_on_the_curves_eV": {"HSE06": 0.0, "HISS": 0.05}, "Marcus's_barrier_eV": {"HSE06": 0.0, "DD-r²SCAN": 0.42, "HISS": 0.06, "r²SCAN": 0.39}, "emitted_light_eV": {"DD-r²SCAN": 1.55, "HISS": 0.56}, "its_width_at_0_K_eV": {"DD-r²SCAN": 0.69}, "absorbed_light_that_frees_the_carrier_eV": {"HSE06": 2.82, "DD-r²SCAN": 4.57, "HISS": 3.52, "r²SCAN": 1.99}, "no_cross_section": "No usable electron–phonon coupling was obtained."}, "agreement_between_methods": {"the_level_lies": {"in the gap's lower half": "HSE06, DD-r²SCAN, HISS and r²SCAN"}, "the_lower_barrier_on_the_curves_is": {"the hole's": "HSE06, DD-r²SCAN, HISS and r²SCAN"}, "the_electron's_capture_is": {"inverted": "HSE06, DD-r²SCAN, HISS and r²SCAN"}, "the_hole's_capture_is": {"inverted": "HSE06, DD-r²SCAN and HISS", "not inverted": "r²SCAN"}, "range_of_λ_among_the_hybrids_as_percent_of_its_mean": 7}, "atoms_in_HSE06": {"orbital_that_takes_the_carrier": "By Löwdin's projections at x = 0.5 and one k-point, which can make like atoms differ, it has 38% on C1 (mostly p), 23% on Hf1 (mostly d) and 18% on O1 (mostly p), and 0% on the half of the atoms that is furthest from the defect.", "bonds_and_near_distances_that_change_most_Å_from_+3_to_+2": ["Hf1–C1 2.397 → 2.189", "O5–Hf1 2.384 → 2.515", "C1–O2 1.407 → 1.533", "Hf1–O2 2.272 → 2.158", "O4–Hf1 2.322 → 2.419", "Si1–C1 1.980 → 1.887"], "columns": "atom | place at x = 0, in Å from the defect's middle | move to x = 1, in Å | moments at x = 0 and 1, in μB | Bader charges likewise", "nearest_atoms": ["Hf1 | -1.02 0.88 -0.10 | 0.11 0.06 0.03 | 0.20 0.00 | 2.66 2.57", "C1 | 1.08 -0.25 0.10 | -0.20 -0.05 0.05 | 0.37 0.00 | 0.51 -0.05", "O1 | 1.72 -0.27 1.24 | -0.12 -0.03 0.08 | 0.18 0.00 | -1.35 -1.41", "O2 | 1.18 0.94 -0.64 | -0.03 0.01 -0.04 | 0.08 0.00 | -1.36 -1.34", "Si1 | 0.23 -1.66 -1.00 | 0.04 0.00 0.00 | 0.06 0.00 | 3.24 3.23", "O3 | -0.43 1.91 1.33 | 0.04 0.07 0.05 | 0.00 0.00 | -1.40 -1.43", "O4 | -1.11 -0.84 -1.66 | 0.01 -0.02 -0.02 | 0.00 0.00 | -1.64 -1.65", "O5 | -2.68 -0.15 1.27 | -0.01 0.01 0.07 | 0.00 0.00 | -1.64 -1.66"]}, "curves_in_HSE06": {"columns": "x | Q in u½Å | the cell's energy in eV above its own minimum, of C_O–Hf_Si(+3) | of C_O–Hf_Si(+2). Brackets mark a point that the curve leaves out, as one charge's electrons are changing their state there or before it, and a dash one that wasn't obtained.", "points": ["-1.66 | -4.56 | 2.594 | 6.253", "-1.19 | -3.28 | 1.385 | 4.463", "-0.76 | -2.10 | 0.588 | 3.022", "-0.36 | -0.99 | 0.135 | 1.873", "0.00 | 0.00 | 0.000 | 1.046", "0.25 | 0.69 | 0.067 | 0.600", "0.50 | 1.37 | 0.272 | 0.271", "0.75 | 2.06 | 0.615 | 0.069", "1.00 | 2.75 | 1.096 | 0.000", "1.36 | 3.73 | 2.015 | 0.144", "1.73 | 4.75 | (3.202) | 0.602", "2.11 | 5.80 | (4.272) | 1.398", "2.51 | 6.91 | – | 2.591"]}, "host_crystal": {"primitive_cell_Å": ["4.9192 0.0000 0.0000", "-2.4596 4.2602 0.0000", "0.0000 0.0000 5.4160"], "supercell_matrix": [[-2, 1, 0], [-2, -3, 0], [2, 1, 2]], "nearest_image_Å": 13, "means_over_directions_in_r²SCAN": {"optical_permittivity": 2.4, "static_permittivity": 4.5, "mean_longitudinal_optical_phonon_meV": 124}, "masses_of_one_band_and_valley_in_HSE06": {"electron": {"density_of_states": 0.49, "harmonic_mean": 0.49}, "hole": {"density_of_states": 4.2, "harmonic_mean": 3.0}}}, "notes_on_the_results": {"notes_with_values_in_HSE06_unless_they_name_another_method": ["In C_O–Hf_Si(+3), Hf has left its site.", "The search for starts, in HSE06 or r²SCAN, met a state well under its own lowest C_O–Hf_Si(+3), at this charge or another, in which the host had rearranged further or another defect had formed. That state wasn't taken as a start.", "This C_O–Hf_Si(+2) lies 0.50 eV above the lowest that was found at that charge, and so is metastable. The level between the two charges' lowest states is at 0.94 eV from the valence band's edge.", "In C_O–Hf_Si(+2), Hf has left its site.", "The search for starts, in HSE06 or r²SCAN, met a state well under its own lowest C_O–Hf_Si(+2), at this charge or another, in which the host had rearranged further or another defect had formed. That state wasn't taken as a start.", "In HSE06, DD-r²SCAN, HISS and r²SCAN the charge correction of C_O–Hf_Si(+3) is large or fits poorly, so the level is less sure.", "In r²SCAN an atom ended over 0.25 Å from its start, so the values are for another structure than HSE06's.", "In r²SCAN an atom moves by over 0.6 Å, so one straight vibration describes the change only roughly.", "A level that involves a strongly relaxed state can depend on the cell. "]}, "run_times": ["HSE06 relaxation and search for lower electronic states in our DFT code, 4 runs (144 atoms): 20 to 30 s each on one H100.", "HSE06 in our DFT code: both charges' relaxations, the points of both curves, and the searches for lower electronic states (144 atoms): 168 s on one H100.", "HSE06 relaxation of the perfect supercell, and band edges in the primitive cell, in our DFT code (144 atoms): 15 s on one H200.", "HSE06 electron–phonon couplings with the band edges in our DFT code (144 atoms): 112 s on one H100.", "DD-r²SCAN in our DFT code: both charges' relaxations, the points of both curves, and the searches for lower electronic states (144 atoms): 211 s on one H100.", "DD-r²SCAN relaxation of the perfect supercell, and band edges in the primitive cell, in our DFT code (144 atoms): 14 s on one H200.", "HISS in our DFT code: both charges' relaxations, the points of both curves, and the searches for lower electronic states (144 atoms): 242 s on one H100.", "HISS relaxation of the perfect supercell, and band edges in the primitive cell, in our DFT code (144 atoms): 24 s on one H200.", "r²SCAN in our DFT code: both charges' relaxations, the points of both curves, and the searches for lower electronic states (144 atoms): 1,085 s on 32 vCPUs (AMD EPYC 9755).", "r²SCAN relaxation of the perfect supercell, and band edges in the primitive cell, in our DFT code (144 atoms): 10 s on 32 vCPUs (AMD EPYC)."]}